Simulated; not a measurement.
{"formula": "Sc6TiIn5", "space_group": "Cmmm", "property": "electric field gradients and quadrupole couplings", "method": {"name": "r²SCAN", "program": "dft", "known_error": "In our tests on 74 crystals, none a known magnet or with a U, 83 quadrupole couplings lay typically 10% from the measured ones, but small ones can be far off, and in four salts with nearly degenerate d orbitals Fe's Mössbauer splittings were mostly 1.6 to 3 times too large."}, "notes": ["The gradients are for atoms at rest. Vzz is the tensor's principal value of largest size. A coupling is the size of eQVzz/h, for the isotope's tabulated quadrupole moment Q (Stone, IAEA, INDC(NDS)-0833, 2021). A site's number counts its element's sites in the structure's order.", "Spin–orbit coupling is left out, which can move the gradients at and beside In. In our tests it moved some heavy elements' by next to nothing, and Bi's in Bi₂Se₃ by over half.", "The gradients are those of the magnetic state, whose order, uneven filling of the orbitals or slight distortion can give a site a gradient or an asymmetry that the structure's symmetry forbids. Where it makes a site's atoms differ, the largest is given. An NQR line leaves out the hyperfine field of that order, which would split it.", "The remaining notes are on the crystal's structure and ground state.", "r²SCAN can give a metal moments that are too large, or that the real one lacks, and can choose the wrong order."], "caution": "Some of these results are doubtful; see the notes after them.", "structure": {"cell": {"a": 4.997, "b": 15.077, "c": 7.055}, "sites": [["Sc", "4k", 0, 0, 0.2571], ["Sc", "8n", 0, 0.3326, 0.2438], ["Ti", "2b", 0.5, 0, 0], ["In", "2c", 0.5, 0, 0.5], ["In", "4i", 0, 0.155, 0], ["In", "4j", 0, 0.1687, 0.5]], "relaxed_in": "r²SCAN", "starting_structure": "a calculated one from the Alexandria database"}, "values": {"sites": {"Sc1": {"Vzz_1e21_V_per_m2": 0.93, "asymmetry": 0.44, "isotope": "45Sc", "quadrupole_coupling_size_MHz": 4.96, "highest_NQR_line_MHz": 1.04}, "Sc2": {"Vzz_1e21_V_per_m2": -0.98, "asymmetry": 0.49, "isotope": "45Sc", "quadrupole_coupling_size_MHz": 5.2, "highest_NQR_line_MHz": 1.09}, "Ti": {"Vzz_1e21_V_per_m2": -0.39, "asymmetry": 0.77, "isotope": "49Ti", "quadrupole_coupling_size_MHz": 2.35, "highest_NQR_line_MHz": 0.471}, "In1": {"Vzz_1e21_V_per_m2": -6.32, "asymmetry": 0.59, "Vzz_axis": "along c", "isotope": "115In", "quadrupole_coupling_size_MHz": 118, "highest_NQR_line_MHz": 19.1}, "In2": {"Vzz_1e21_V_per_m2": 6.97, "asymmetry": 0.53, "Vzz_axis": "along c", "isotope": "115In", "quadrupole_coupling_size_MHz": 130, "highest_NQR_line_MHz": 21.2}, "In3": {"Vzz_1e21_V_per_m2": 1.04, "asymmetry": 0.94, "Vzz_axis": "along a", "isotope": "115In", "quadrupole_coupling_size_MHz": 19.3, "highest_NQR_line_MHz": 2.98}}}, "ground_state": {"method": "r²SCAN", "program": "dft", "energy_above_hull_meV_per_atom": 3, "magnetic_order": "ferromagnetic"}, "notes_on_the_results": {"notes": ["By Löwdin's projections, In1's p orbital along the axis of Vzz holds 1.04 electrons, and the two across it 0.84 each on average; In2's p orbital along the axis of Vzz holds 0.82 electrons, and the two across it 0.97 each on average; In3's p orbital along the axis of Vzz holds 0.84 electrons, and the two across it 0.85 each on average. These counts move charge from anions to cations, so they compare only between sites with like neighbours, and to about 0.03 electron. In our tests an imbalance of under 0.2 electron followed the gradient poorly.", "At Sc1, Sc2 and Ti, a coarser mesh of k-points may change the gradient by up to a quarter, or by 0.04 × 10²¹ V/m² where it is small.", "Where the asymmetry is near 1, Vzz's sign and axis say little."]}, "run_times": {"this_property": ["r²SCAN single point with electric field gradients, 2 runs (12 atoms, spin-polarised): 35 s (320 k-points) and 73 s (756 k-points) on 16 vCPUs (AMD EPYC).", "r²SCAN single point (12 atoms, 320 k-points, spin-polarised): 52 s on 16 vCPUs (AMD EPYC).", "Together these used 43 vCPU-minutes."]}}